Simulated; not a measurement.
{"formula": "Cs3WF6", "space_group": "P4/mnc", "property": "Bader charges", "method": {"name": "r²SCAN+U (U = 3 eV on W), with Bader's analysis of the density", "program": "our DFT code", "known_error": "In our tests on over 100 crystals, our DFT code's and VASP's mean charges of an element differed by 0.01 e in the median, and by about 0.3 e at most, in perchlorates, where our DFT code's match a calculation with all the electrons."}, "notes": ["A Bader charge is not an oxidation state: in a salt it's usually smaller, and in an alloy it also counts how the atoms share the space.", "Our own script averages the atoms' charges, and gives any maximum of the density on a bond between two like atoms of a non-metal or metalloid to those atoms.", "The values leave out spin–orbit coupling.", "The remaining notes are on the crystal's structure and ground state.", "The gap in r²SCAN+U may be too narrow, but a U on Mo or W can also open a gap in a crystal that is really a metal.", "The magnetic orders were compared without spin–orbit coupling, which is strong on W, and can change which is lowest.", "r²SCAN+U can choose the wrong magnetic order, or give one to a crystal that really has none."], "caution": "The crystal's structure or ground state is in some doubt; see the notes after the results.", "structure": {"cell": {"a": 6.723, "c": 9.898}, "sites": [["Cs", "2a", 0, 0, 0], ["Cs", "4d", 0, 0.5, 0.25], ["W", "2b", 0, 0, 0.5], ["F", "4e", 0, 0, 0.289], ["F", "8h", 0.2225, 0.363, 0]], "relaxed_in": "r²SCAN+U (U = 3 eV on W)", "starting_structure": "a calculated one from the Alexandria database"}, "values": {"mean_charges_e": {"Cs": 0.92, "W": 2.19, "F": -0.83}, "mean_basin_volumes_Å3": {"Cs": 36.2, "W": 14.0, "F": 16.9}}, "ground_state": {"method": "r²SCAN+U", "program": "our DFT code", "energy_above_hull_meV_per_atom": 11, "magnetic_order": "ferromagnetic", "kind_of_order_is_decided_in_this_method": false}, "notes_on_the_results": {"notes": ["The remaining notes are on the crystal's structure and ground state.", "The lowest calculated mixture of competing phases rests on the fitted energy of W, with which that metal's compounds are usually off by 0.1 eV for each of its atoms, and seldom by over 0.3. Alloys and other metal-rich compounds of W are left out in r²SCAN+U, and one of them might lower the mixture.", "The magnetic order is undecided, since the lowest states are too close to rank with confidence.", "The gap depends on the order: in r²SCAN+U and on the same k-points, another state, with opposed spins and no net moment, has a gap that is 0.11 eV wider."]}, "run_times": {"this_property": ["Our DFT code, r²SCAN+U single point with Bader charges (20 atoms, 96 k-points, spin-polarised): 30 s on 16 vCPUs (Intel Xeon)."]}}